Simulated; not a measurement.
{"formula": "C4H15N5O5S", "space_group": "P-1", "property": "band gap", "method": {"name": "HSE06, without phonons or spin–orbit coupling, but for the values that name the coupling", "program": "dft", "known_error": "In our tests on crystals of molecules or rare-gas atoms, HSE06's gap was 2 to 4.6 eV narrower than our G₀W₀'s and 3.8 narrower than one measured band gap, though 0.3 above one edge of absorption."}, "notes": ["Coordinates of k are in the reciprocal axes of the conventional cell."], "structure": {"cell": {"a": 7.001, "b": 8.855, "c": 9.027, "alpha": 102.04, "beta": 93.88, "gamma": 112.05}, "sites": [["C", "2i", 0.0335, 0.2627, 0.2845], ["C", "2i", 0.1001, 0.5445, 0.7906], ["C", "2i", 0.1543, 0.042, 0.3086], ["C", "2i", 0.2129, 0.8337, 0.9538], ["H", "2i", 0.0557, 0.1577, 0.632], ["H", "2i", 0.0252, 0.5341, 0.1584], ["H", "2i", 0.0797, 0.4846, 0.669], ["H", "2i", 0.1533, 0.9819, 0.7251], ["H", "2i", 0.1908, 0.9501, 0.9629], ["H", "2i", 0.2268, 0.5107, 0.3871], ["H", "2i", 0.2002, 0.8485, 0.3737], ["H", "2i", 0.1562, 0.7798, 0.0486], ["H", "2i", 0.2506, 0.5585, 0.8463], ["H", "2i", 0.257, 0.3573, 0.4723], ["H", "2i", 0.3785, 0.8588, 0.9609], ["H", "2i", 0.3698, 0.2064, 0.2175], ["H", "2i", 0.4185, 0.3078, 0.9859], ["H", "2i", 0.3562, 0.4206, 0.1077], ["H", "2i", 0.4538, 0.0747, 0.3055], ["O", "2i", 0.3202, 0.2882, 0.634], ["O", "2i", 0.3356, 0.3025, 0.0693], ["O", "2i", 0.3501, 0.733, 0.4051], ["O", "2i", 0.4038, 0.0724, 0.7142], ["O", "2i", 0.409, 0.6355, 0.1486], ["N", "2i", 0.002, 0.0981, 0.2779], ["N", "2i", 0.0983, 0.7116, 0.8097], ["N", "2i", 0.0974, 0.9036, 0.3574], ["N", "2i", 0.1802, 0.3865, 0.3891], ["N", "2i", 0.3456, 0.1223, 0.2848], ["S", "2i", 0.4908, 0.2482, 0.6978]], "relaxed_in": "r²SCAN+rVV10", "starting_structure": "a measured one from the Crystallography Open Database"}, "values": {"band_gap_eV": 5.79, "gap_type": "indirect", "valence_top_at": "zone-boundary point k = (0.5, −0.5, 0)", "conduction_bottom_at": "zone-boundary point k = (0.5, 0, −0.5)", "least_direct_gap_eV": 5.83, "least_direct_gap_at": "zone-boundary point k = (0.5, 0, −0.5)", "band_gap_with_spin_orbit_eV": 5.79}, "ground_state": {"method": "r²SCAN+rVV10", "program": "dft", "energy_above_hull_meV_per_atom": 95, "band_gap_eV": 4.67, "magnetic_order": "none"}, "notes_on_the_results": {"notes": ["Spin–orbit coupling doesn't change the gap in r²SCAN on this structure, and so is taken not to change HSE06's.", "The remaining notes are on the crystal's structure and ground state.", "Its volume ends 7% smaller than in the measured structure from which it began. The calculation leaves out thermal and zero-point expansion."]}, "run_times": {"this_property": ["HSE06 single point with band energies (60 atoms, 12 k-points, bands at 7 k-points): 27 s on 16 vCPUs (AMD EPYC).", "r²SCAN single point, 2 runs (60 atoms): 8 s (24 k-points) and 22 s (80 k-points) on 16 vCPUs (AMD EPYC).", "r²SCAN single point with band energies, 3 runs (60 atoms, 24 k-points): from 9 s (bands at 15 k-points) to 26 s (bands at 108 k-points) on 16 vCPUs (AMD EPYC), summing to 48 s.", "r²SCAN+SOC single point with band energies (60 atoms, 24 k-points, with a search for the band edges over many further k-points): 24 s on 16 vCPUs (AMD EPYC).", "Together these used 34 vCPU-minutes.", "Of these, the runs added for a study of the band edges with spin–orbit coupling (methods run: r²SCAN, r²SCAN+SOC) used 27 vCPU-minutes.", "A calculation may also rest on runs that weren't added for it."]}}